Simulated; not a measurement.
{"formula": "PtOF2", "space_group": "Pca2_1", "property": "point defect", "of": {"defect": "Ni on Pt's site"}, "method": {"name": "r²SCAN+rVV10 supercell at one k-point, searched from several starting structures in PBEsol, corrected for its size, and set against HSE06's band edges", "program": "VASP 6.6.1, with our DFT code for the band edges and the permittivity, and pydefect 0.10.1 for the correction", "known_error": "Twenty-nine levels of Ti to Cu, nearly all in tetrahedral semiconductors, were 0.2 eV from measured ones on average, but both in gaps of over 3.5 eV were 0.8 too high; formation energies were 0.5 eV off for Schottky and Frenkel pairs, nearly all in halides, and a like calculation of neutral oxygen vacancies was 0.8 eV off."}, "notes": ["Charges from 0 to −4 were calculated, in a supercell of 64 atoms whose images lie 9.8 Å apart. There, at one mean-value k-point, away from Γ, VASP relaxed 27 defect structures with PBEsol, and then, with r²SCAN+rVV10, the best at each charge that the defect held. A relaxation stops, often at its first step in the second functional, once it is predicted to gain under 4 meV more in the first or 8 meV in the second, and that gain is counted. One that runs out of steps may have up to 50 meV left. The size correction (after Kumagai and Oba) uses a static permittivity of 4.4 to 8.6 by axis.", "The remaining notes are on the crystal's structure and ground state.", "With spin–orbit coupling a gap in r²SCAN+rVV10 is usually too narrow, so it needn't be nearer the real one than the gap without."], "caution": "Some of these results are doubtful; see the notes after them.", "structure": {"cell": {"a": 4.895, "b": 7.478, "c": 4.938}, "sites": [["Pt", "4a", 0.007, 0.1625, 0], ["O", "4a", 0.1461, 0.0721, 0.3508], ["F", "4a", 0.1541, 0.3816, 0.1218], ["F", "4a", 0.1644, 0.7339, 0.1675]], "relaxed_in": "r²SCAN+rVV10", "starting_structure": "a calculated one from the Open Quantum Materials Database"}, "values": {"host_band_gap_eV": 2.42, "stable_charges": [0, -1, -2], "further_charges_may_be_stable": true, "transition_levels": [{"charges": "0/-1", "above_valence_band_eV": 1.08, "below_conduction_band_eV": 1.34}, {"charges": "-1/-2", "above_valence_band_eV": 2.21, "below_conduction_band_eV": 0.2}], "formation_energy_with_fermi_level_at_valence_band_top_eV": {"0": 3.28, "-1": 4.36, "-2": 6.57}, "formation_energy_with_fermi_level_in_mid_gap_eV": 3.15, "growth_for_these_energies": {"chemical_potentials_from_elements_at_0_K_eV": {"Ni": -3.94, "Pt": -0.13}, "in_equilibrium_with": ["the phases into which the crystal would decompose, in its place", "solid PtF₄ from the Materials Project", "solid PtO₂ from the Materials Project", "solid NiPtF₆ from the Materials Project", "solid Pt₃O₄ from the Materials Project"]}, "unpaired_electrons": {"0": 0, "-1": null, "-2": 2}, "capture_of_a_carrier": {"charge_before": 0, "captures": "electron", "zero_phonon_line_eV": 1.34, "relaxation_energy_eV": 0.23, "mean_phonon_energy_meV": 41, "huang_rhys_factor": 5.7, "classical_barrier_to_nonradiative_capture_eV": 1.31, "emission_peak_if_radiative_eV": 1.1, "emission_width_at_300_K_eV": 0.28}}, "ground_state": {"method": "r²SCAN+rVV10", "program": "our DFT code", "energy_above_hull_meV_per_atom": 40, "magnetic_order": "none"}, "notes_on_the_results": {"notes": ["Aligned by the mean electrostatic potential, HSE06's valence-band top lies 1.04 eV below r²SCAN+rVV10's, and its conduction-band bottom 0.42 eV above r²SCAN+rVV10's, whose gap is 0.95 eV with the supercell's settings. These values leave out spin–orbit coupling, which narrows the ground state's gap by 0.18 eV. Unless it is said below, a deep level stays put while those edges move, so its depth changes by that edge's shift.", "At a charge of −2, with two unpaired electrons and 75% of the atoms' spin on one Ni, it has 3 F at 1.80 to 2.01 Å and 3 O at 1.96 to 2.00 Å, where Pt had 3 F at 1.89 to 2.02 Å and 3 O at 1.97 to 2.04 Å. At a charge of −1, with one unpaired electron and 76% of the atoms' spin on one Ni, it has 3 F at 1.73 to 2.00 Å and 3 O at 1.93 to 1.99 Å, where Pt had 3 F at 1.89 to 2.02 Å and 3 O at 1.97 to 2.04 Å. At a charge of 0, it has 3 F at 1.73 to 1.95 Å and 3 O at 1.92 to 1.95 Å, where Pt had 3 F at 1.89 to 2.02 Å and 3 O at 1.97 to 2.04 Å.", "By these energies the crystal can't form from F₂ and O₂ at 1000 K and 1 bar (−1.09 eV for F and −1.10 eV for O), so, of the growths that its competing phases allow, the one that needs the least of those gases is taken, whether or not it is the best. These energies put the crystal 40 meV per atom above its competing phases of other formulas, so it is taken as level with them, which narrows the chemical potentials' range or fixes them.", "At a charge of 0 the defect can capture an electron from the conduction-band bottom, which frees 1.34 eV. The atoms then move, by 1.6 amu^½ Å in mass-weighted distance, and give 0.23 eV to phonons, so the emission peaks at 1.10 eV. Of that relaxation, 0.05 eV is the correction for the cell's size, mostly for the ions' polarisation beyond it. The motion and its forces are only those within the cell. By the forces that set off that motion, the phonons' mean energy is 41 meV, and so the Huang–Rhys factor is 5.7. That makes the band 0.23 eV wide at half its height in the cold, and 0.28 eV at 300 K. The two states' parabolas cross 1.3 eV up, which is the classical barrier to capture without light. Any error in HSE06's gap passes into these energies. Stiff modes rule the phonons' mean energy, so the Huang–Rhys factor is a lower bound. This isn't the light of a transition within Ni's own d or f shells, which wasn't calculated. In our tests in GaN, this method's emission peaks were 0.15 to 0.9 eV too low.", "Where Ni has a partly filled d or f shell, its levels are less sure, since r²SCAN misplaces such a shell. The spin isn't settled, since with three unpaired electrons the charge of −1 lies only about 0.05 eV higher than with one. No run was made at a positive charge, since the search stops where PBEsol shows no level of the defect's own for more holes, so such a state isn't ruled out. That near the conduction-band bottom, and at so high a charge, (−1/−2) may not lie in the gap at all, given the error of the correction for the cell's size.", "The level (−1/−2) lies inside r²SCAN's own conduction band, and would leave the gap if it moved with that edge to HSE06's. Only the nearest neighbours are listed, so longer bonds may be left out. In such a compound of Pt, HSE06's gap may be too wide as well as too narrow, and the levels' depths err with it. The edges' error also passes into the formation energies of charged states, and of those with a shallow or localised carrier.", "The remaining notes are on the crystal's structure and ground state.", "In our tests on compounds of Rh, Ir, Pd, Pt or Au with oxygen or a halogen, so narrow a gap in r²SCAN+rVV10 was typically 45 to 65% narrower than HSE06's, which may itself be too wide."]}, "run_times": {"this_property": ["Our DFT code, r²SCAN single point, 2 runs (16 atoms): 10 s (75 k-points) and 19 s (216 k-points) on 4 vCPUs (AMD EPYC).", "Our DFT code, r²SCAN single point with band energies (16 atoms, 75 k-points, bands at 95 k-points): 14 s on 16 vCPUs (AMD EPYC).", "Our DFT code, r²SCAN single point with band energies (16 atoms, 75 k-points, bands at 28 k-points): 15 s on 4 vCPUs (AMD EPYC).", "Our DFT code, HSE06 single point with band energies (16 atoms, 96 k-points, bands at 1 k-point): 93 s on 16 vCPUs (AMD EPYC).", "Our DFT code, r²SCAN single point with band energies (16 atoms, 96 k-points, bands at 4 k-points): 16 s on 4 vCPUs (AMD EPYC).", "Our DFT code, r²SCAN DFPT Γ-point phonons, permittivity and Born charges with their ground state (16 atoms, 150 k-points, further k-points of its own for the field's response): 90 s on 16 vCPUs (AMD EPYC).", "pydefect, finite-size charge corrections, 26 runs: 2 to 3 s each on 4 vCPUs, summing to 54 s.", "Its runs, timed or not, include those on the perfect crystal, and any on an element, but not those behind its hull of competing phases."]}}